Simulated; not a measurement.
{"formula": "Er3Al5O12", "space_group": "Ia-3d", "property": "refractive index and optical absorption", "method": {"name": "r²SCAN by independent particles, moved to HSE06's gap, without excitons, local fields, phonons or spin–orbit coupling", "program": "our DFT code", "known_error": "We have no test with 4f electrons held in the core, and in our tests on 54 other crystals with direct gaps over 1.2 eV, it missed the refractive index measured below the gap by 3% on average."}, "notes": ["The 4f electrons of Er are held in the core, so every transition from or to them is missing, and the real crystal can absorb light below these onsets.", "The onsets share the error of HSE06's gap. In our tests on 19 crystals other than halides to which it gave over 6 eV, HSE06 missed the measured gap, mostly an edge of absorption, by 0.65 eV on average, and was usually too narrow.", "The remaining notes are on the crystal's structure and ground state.", "Er is calculated as trivalent, with its 4f electrons held in the core, so their moment and levels are left out. Its PAW file is pslibrary's, regenerated with an added f projector that was set by agreement with VASP.", "The gap in r²SCAN is usually too narrow, but the 4f levels that are left out, above all Pr's and Tb's, can really lie inside a wide gap, and make the real one narrower still."], "values": {"refractive_index_at_long_wavelengths": 1.79, "electronic_permittivity": 3.2, "refractive_index_at_589_nm": 1.81, "abbe_number": 67, "onset_of_direct_absorption_at_1_per_μm_eV": 7.04, "onset_above_band_gap_eV": 0.58, "onset_of_direct_absorption_at_10_per_μm_eV": 7.58, "direct_absorption_at_589_nm_per_μm": 0, "efficiency_of_an_ideal_solar_cell_0.5_μm_thick_by_direct_absorption_percent": 0.0}, "measured": ["Measured: refractive index 1.8522 (at 589 nm).", "Measured: refractive index 1.857 (garnet, at 589 nm)."], "structure": {"cell": {"a": 11.932}, "sites": [["Er", "24c", 0.125, 0, 0.25], ["Al", "16a", 0, 0, 0], ["Al", "24d", 0.375, 0, 0.25], ["O", "96h", 0.0301, 0.0517, 0.6493]], "relaxed_in": "r²SCAN", "starting_structure": "a measured one from the Crystallography Open Database"}, "ground_state": {"method": "r²SCAN", "program": "our DFT code", "energy_above_hull_meV_per_atom": 0, "magnetic_order_without_4f_moments": "none"}, "notes_on_the_results": {"notes": ["Every transition is moved up by 1.13 eV, which makes the least direct gap 6.45 eV, as in HSE06. That is also its band gap.", "The transition across r²SCAN's least direct gap, at Γ, is forbidden or nearly so: its Kane energy 2|p|²/m is under 0.01 eV. The first transition at that point whose mean Kane energy is 1 eV or more lies 0.63 eV higher.", "Direct absorption that is under 1 per μm, but can still matter in a thick piece, begins at the least direct gap of 6.45 eV.", "Up to 13 eV, the mean ε₂, smoothed by 0.1 eV, has a peak of 6.2 at 10.8 eV."]}, "run_times": {"this_property": ["Our DFT code, HSE06 single point with band energies (80 atoms, 2×2×2 k-mesh, bands at 1 k-point): 3.1 min on 32 vCPUs (AMD EPYC).", "Our DFT code, r²SCAN single point with independent-particle optics (80 atoms, 3×3×3 k-mesh, 500 bands, k·p interpolation between the k-points): 83 s on 16 vCPUs (AMD EPYC).", "Our DFT code, r²SCAN single point with independent-particle optics (80 atoms, 3×3×3 k-mesh, 1 k-point for the optics, 193 empty bands): 30 s on 16 vCPUs (AMD EPYC).", "Together these used 2.1 vCPU-hours."]}}